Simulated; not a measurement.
{"material": "amorphous SiO₂/largely crystalline HfO₂ with an oxide layer of 50% Mg and 50% Sm", "family": "dipole layers between amorphous silica and largely crystalline hafnia", "design": {"dopant": "Mg", "codopant": "Sm", "share": 50}, "added_cations_1e14_per_cm2": {"Mg": 3.63, "Sm": 3.63}, "method": "Learned potentials made this structure. NEP89 quenched the two films, and PET-MAD relaxed them, and then, with every mass set to 25 u, melted the middle of the stack at 5000 K, held it at 3200 K for 4.5 ps, cooled it to 1400 K in 9 ps and then to 100 K, and relaxed it. r²SCAN in our DFT code at 500 eV (PAW, Γ point, dipole correction) then relaxed it for up to 12 steps, towards 0.12 eV/Å. Atoms tagged 0 stayed where the potentials put them, and those tagged 2 moved as one body. The undoped stacks' and crystalline oxides' values were calculated beforehand in our DFT code, with the same PAW files. A threshold shift is the vacuum step of a blank, which is the same stack with a layer of HfO₂, less this stack's. The learned potential is poor for open 4f shells, so it melted Y in place of Sm, and only the DFT relaxation tells the two apart. There Sm is trivalent, with its 4f electrons held in the core, so their levels are left out of the gap.", "check_against_measurements": "This method missed its check: for six elements, differences between mean shifts were 0.32 V off, where 0.25 was allowed and predicting no change gives 0.44. That supports a large change's direction, and not its size. The other quantities are unchecked. No measured shift was compared for Sm.", "limits": "There is no silicon channel, gate metal or fixed charge, and the layer was put at the interface by hand. The potentials have no explicit long-range electrostatics. PET-MAD's energies favour large dipoles more than r²SCAN's do, so it probably exaggerates differences between layers. The slab's free faces can set its gap. The melt's height is fixed by an assumed volume for each oxide, which the added thickness mostly repeats.", "note": "This is one small glass. Its step scatters from glass to glass by 0.6 to 1.2 V, depending on the layer, so only the mean of many is a prediction. A state's shares are as our DFT code divides it among the atoms, and another division would give other shares.", "caution": "Some of these results are doubtful; see the notes after them.", "zero_of_the_shifts": "The blank only adds HfO₂ to HfO₂, which should shift nothing, yet its vacuum step lies 0.26 ± 0.05 V from that of the stack with no layer, for an unknown cause. So the zero of these shifts is unsure by about that much, and those from the blank were mostly more negative than the measured ones.", "threshold_shift_of_all_cells_V": {"mean": -0.436, "standard_error": 0.072, "cells": 128, "mean_from_the_stack_with_no_layer": -0.172}, "r2SCAN": {"vacuum_step_hafnia_less_silica_eV": 0.375, "slab_gap_eV": 3.522, "highest_filled_state_shares": {"Si": 0.0, "O": 0.95, "Hf": 0.04, "Sm": 0.0, "Mg": 0.0}, "lowest_empty_state_shares": {"Si": 0.07, "O": 0.61, "Hf": 0.23, "Sm": 0.04, "Mg": 0.05}, "threshold_shift_V": -1.771, "largest_force_left_eV_per_angstrom": 0.071, "dopants": {"Mg": {"effective_coordination_number": 4.46, "oxygen_bond_angstrom": 2.048, "share_of_its_oxygens_on_Si": 0.28, "share_of_its_oxygens_on_Hf": 0.72}, "Sm": {"effective_coordination_number": 5.15, "oxygen_bond_angstrom": 2.332, "share_of_its_oxygens_on_Si": 0.36, "share_of_its_oxygens_on_Hf": 0.64}}, "Si_O_Si_bridges": 44, "oxygens_on_one_Si": 8, "O_O_bonds": 0}, "structure_from_the_learned_potentials": {"cell_angstrom": [10.5, 10.5, 29.0], "elements": "Si O O Si O O O O O O O O O O Si O O O O Si O Si O Si O O O Si O O Si O Si Si O O O O O Si O O Si Si Si Si Si O O O O O O Si Si O O O Si Si Si Si O O O O O O Si Si O O O O Hf O O Hf Hf O O Hf O O O O O Hf Hf O O Hf Hf O O Hf O O O O O Hf O O O Hf Hf Hf O O Hf O O O Hf O O O O O O O O Hf O Hf Hf Hf Hf O O O O O O O O Hf Hf Hf Hf O O O Sm O O O Mg Sm Mg O Sm Mg O O O O O Mg O Sm", "tags": "100111110011010010000000101011011001100100010100000110010011110011111001221221222221111112221121211121212221121212221122112211212111221212221111111111111111111111", "positions_angstrom": [[5.817, 5.78, 9.981], [6.033, 1.217, 6.482], [3.886, 8.082, 8.798], [1.891, 4.849, 13.224], [1.116, 1.263, 12.12], [9.282, 7.078, 11.343], [10.128, 0.487, 10.112], [6.691, 4.548, 10.626], [4.447, 2.524, 8.208], [1.002, 2.716, 5.445], [2.228, 3.501, 12.404], [7.675, 2.328, 11.659], [8.086, 0.843, 8.168], [1.514, 7.86, 9.97], [3.244, 1.565, 8.738], [6.092, 9.52, 8.014], [0.893, 5.796, 12.333], [9.304, 9.105, 8.217], [6.905, 5.936, 6.21], [1.547, 9.244, 6.049], [5.449, 5.414, 8.461], [9.769, 4.477, 8.678], [0.288, 3.91, 7.577], [2.596, 6.413, 6.172], [6.843, 0.662, 13.566], [10.462, 9.365, 5.77], [8.018, 9.617, 10.418], [6.982, 0.121, 7.184], [2.844, 7.65, 12.279], [4.381, 5.832, 10.826], [2.14, 1.703, 6.06], [9.103, 4.491, 11.847], [4.105, 6.536, 12.234], [4.805, 9.402, 8.985], [7.857, 9.764, 6.116], [8.819, 3.41, 9.472], [2.764, 9.892, 11.09], [8.753, 5.523, 7.987], [1.642, 5.239, 5.574], [2.413, 2.093, 11.687], [5.622, 3.816, 6.309], [9.032, 7.354, 6.153], [8.516, 5.862, 6.423], [8.048, 1.636, 13.099], [4.952, 2.414, 6.658], [10.444, 0.235, 11.711], [9.152, 8.893, 6.581], [4.192, 6.049, 6.152], [2.104, 0.169, 5.508], [2.278, 7.878, 5.467], [9.487, 4.816, 5.562], [2.644, 2.141, 10.108], [0.512, 9.21, 12.036], [5.515, 5.344, 6.825], [2.284, 7.912, 8.549], [5.225, 9.847, 10.533], [2.138, 6.531, 7.727], [2.01, 1.713, 7.696], [8.843, 10.37, 9.286], [1.854, 8.583, 11.368], [10.073, 5.714, 11.342], [8.04, 3.7, 10.89], [3.814, 0.082, 8.576], [1.738, 9.137, 7.652], [0.083, 5.277, 9.84], [9.222, 0.503, 12.747], [6.533, 7.179, 10.052], [3.872, 1.417, 12.166], [4.2, 10.327, 11.691], [0.465, 4.179, 5.987], [3.65, 2.209, 5.71], [4.694, 9.783, 13.095], [7.292, 10.047, 23.489], [2.044, 3.036, 23.506], [7.077, 8.168, 19.35], [2.044, 10.04, 23.494], [4.487, 6.533, 23.555], [0.114, 8.542, 19.212], [5.916, 3.036, 22.015], [9.731, 3.04, 23.552], [7.291, 3.043, 23.482], [0.671, 10.041, 22.022], [9.733, 6.543, 23.546], [2.61, 1.727, 15.139], [5.11, 4.921, 18.314], [3.546, 4.028, 16.398], [3.057, 10.268, 18.15], [2.272, 1.299, 19.379], [7.026, 1.188, 19.398], [2.044, 6.543, 23.505], [4.487, 3.03, 23.55], [0.673, 3.042, 22.031], [3.334, 5.516, 17.61], [9.208, 5.892, 16.035], [10.056, 4.79, 21.737], [2.283, 0.155, 16.301], [2.08, 8.288, 21.542], [1.821, 8.987, 15.242], [6.128, 6.52, 19.982], [3.676, 2.472, 18.686], [7.328, 8.29, 21.537], [5.173, 3.027, 17.442], [10.055, 8.292, 21.731], [0.926, 10.186, 19.899], [2.083, 4.793, 21.549], [8.586, 8.291, 23.119], [3.336, 1.283, 23.128], [8.089, 4.068, 15.704], [6.045, 9.953, 19.815], [7.33, 4.798, 21.533], [10.062, 2.6, 18.367], [4.487, 10.033, 23.553], [6.706, 5.639, 15.384], [9.733, 10.041, 23.545], [8.583, 1.291, 23.116], [7.327, 1.291, 21.531], [0.19, 7.754, 17.343], [8.003, 6.549, 18.22], [10.055, 1.294, 21.732], [4.8, 1.284, 21.731], [0.874, 2.75, 19.845], [5.636, 3.089, 15.35], [4.805, 4.787, 21.74], [3.336, 8.283, 23.128], [7.212, 3.693, 17.454], [10.066, 5.744, 18.014], [8.583, 4.79, 23.119], [7.442, 7.351, 16.11], [5.917, 10.036, 22.02], [1.152, 1.517, 17.509], [6.281, 3.01, 19.827], [8.794, 9.083, 19.207], [2.08, 1.295, 21.543], [4.804, 8.284, 21.737], [8.78, 1.221, 18.651], [7.293, 6.542, 23.498], [5.948, 1.166, 17.704], [0.674, 6.541, 22.028], [5.922, 6.537, 22.025], [3.339, 4.784, 23.133], [7.08, 4.858, 19.285], [6.25, 8.475, 14.974], [6.272, 8.426, 17.546], [0.245, 6.641, 19.765], [4.084, 8.325, 14.711], [9.91, 3.488, 16.57], [9.122, 4.318, 19.12], [5.332, 7.181, 12.992], [4.823, 5.011, 15.042], [0.21, 7.391, 15.148], [8.295, 7.776, 9.874], [8.378, 2.762, 14.201], [4.773, 1.317, 14.406], [4.996, 9.951, 17.719], [3.84, 6.645, 16.125], [4.247, 10.232, 15.835], [3.468, 5.459, 13.348], [1.29, 4.848, 14.685], [8.762, 8.171, 14.699], [1.557, 3.373, 16.022], [1.397, 5.006, 17.657], [7.157, 8.919, 13.13]]}, "structure_after_r2SCAN": {"cell_angstrom": [10.5, 10.5, 29.0], "elements": "Si O O Si O O O O O O O O O O Si O O O O Si O Si O Si O O O Si O O Si O Si Si O O O O O Si O O Si Si Si Si Si O O O O O O Si Si O O O Si Si Si Si O O O O O O Si Si O O O O Hf O O Hf Hf O O Hf O O O O O Hf Hf O O Hf Hf O O Hf O O O O O Hf O O O Hf Hf Hf O O Hf O O O Hf O O O O O O O O Hf O Hf Hf Hf Hf O O O O O O O O Hf Hf Hf Hf O O O Sm O O O Mg Sm Mg O Sm Mg O O O O O Mg O Sm", "tags": "100111110011010010000000101011011001100100010100000110010011110011111001221221222221111112221121211121212221121212221122112211212111221212221111111111111111111111", "positions_angstrom": [[5.807, 5.645, 10.012], [6.033, 1.217, 6.482], [3.886, 8.082, 8.798], [1.852, 4.663, 13.24], [1.164, 1.138, 12.09], [9.214, 6.986, 11.418], [10.131, 0.423, 10.097], [6.64, 4.35, 10.567], [4.447, 2.524, 8.208], [1.002, 2.716, 5.445], [2.265, 3.382, 12.369], [7.714, 2.113, 11.471], [8.086, 0.843, 8.168], [1.453, 7.798, 9.917], [3.244, 1.565, 8.738], [6.092, 9.52, 8.014], [0.785, 5.628, 12.429], [9.304, 9.105, 8.217], [6.905, 5.936, 6.21], [1.547, 9.244, 6.049], [5.449, 5.414, 8.461], [9.769, 4.477, 8.678], [0.288, 3.91, 7.577], [2.596, 6.413, 6.172], [6.8, 0.367, 13.281], [10.462, 9.365, 5.77], [8.01, 9.526, 10.38], [6.982, 0.121, 7.184], [2.784, 7.455, 12.171], [4.33, 5.62, 10.774], [2.14, 1.703, 6.06], [9.025, 4.367, 11.803], [4.035, 6.346, 12.168], [4.805, 9.402, 8.985], [7.857, 9.764, 6.116], [8.827, 3.364, 9.395], [2.78, 9.752, 11.017], [8.753, 5.523, 7.987], [1.642, 5.239, 5.574], [2.468, 1.96, 11.696], [5.622, 3.816, 6.309], [9.032, 7.354, 6.153], [8.516, 5.862, 6.423], [7.988, 1.398, 12.931], [4.952, 2.414, 6.658], [10.476, 0.133, 11.684], [9.152, 8.893, 6.581], [4.192, 6.049, 6.152], [2.104, 0.169, 5.508], [2.278, 7.878, 5.467], [9.487, 4.816, 5.562], [2.665, 2.101, 10.116], [0.517, 9.102, 11.993], [5.515, 5.344, 6.825], [2.284, 7.912, 8.549], [5.248, 9.772, 10.527], [2.138, 6.531, 7.727], [2.01, 1.713, 7.696], [8.827, 10.341, 9.289], [1.846, 8.474, 11.326], [9.998, 5.61, 11.388], [8.019, 3.547, 10.813], [3.814, 0.082, 8.576], [1.738, 9.137, 7.652], [0.046, 5.256, 9.872], [9.271, 0.386, 12.708], [6.571, 7.018, 10.2], [3.904, 1.255, 12.149], [4.194, 10.162, 11.698], [0.465, 4.179, 5.987], [3.65, 2.209, 5.71], [4.567, 9.507, 13.076], [7.248, 9.615, 23.402], [2.0, 2.604, 23.419], [6.986, 7.763, 19.262], [2.001, 9.608, 23.407], [4.444, 6.101, 23.468], [-0.006, 8.151, 19.153], [5.873, 2.604, 21.928], [9.688, 2.608, 23.465], [7.248, 2.611, 23.395], [0.628, 9.609, 21.935], [9.69, 6.111, 23.459], [2.585, 1.38, 15.068], [5.004, 4.522, 18.342], [3.494, 3.58, 16.443], [2.954, 9.867, 18.097], [2.181, 0.888, 19.326], [7.035, 0.747, 19.316], [2.0, 6.111, 23.418], [4.444, 2.599, 23.463], [0.63, 2.61, 21.944], [3.208, 5.051, 17.675], [9.09, 5.523, 15.961], [10.013, 4.359, 21.65], [2.227, -0.182, 16.238], [2.037, 7.856, 21.456], [1.757, 8.674, 15.178], [6.074, 6.114, 19.906], [3.648, 2.024, 18.712], [7.285, 7.858, 21.45], [5.14, 2.639, 17.518], [10.011, 7.86, 21.644], [0.853, 9.765, 19.811], [2.039, 4.361, 21.462], [8.543, 7.859, 23.032], [3.292, 0.851, 23.041], [7.932, 3.726, 15.639], [5.963, 9.551, 19.724], [7.286, 4.366, 21.446], [10.019, 2.264, 18.254], [4.443, 9.601, 23.466], [6.584, 5.371, 15.32], [9.689, 9.609, 23.458], [8.539, 0.859, 23.029], [7.283, 0.86, 21.444], [0.096, 7.369, 17.281], [7.949, 6.186, 18.168], [10.012, 0.862, 21.645], [4.757, 0.852, 21.644], [0.799, 2.336, 19.778], [5.694, 2.834, 15.39], [4.762, 4.355, 21.653], [3.292, 7.851, 23.041], [7.146, 3.391, 17.429], [9.985, 5.381, 17.929], [8.54, 4.359, 23.033], [7.387, 7.038, 16.027], [5.874, 9.605, 21.933], [1.121, 1.2, 17.411], [6.254, 2.57, 19.713], [8.682, 8.741, 19.12], [2.036, 0.864, 21.456], [4.76, 7.853, 21.65], [8.767, 0.866, 18.537], [7.25, 6.11, 23.412], [5.952, 0.773, 17.61], [0.631, 6.11, 21.941], [5.879, 6.105, 21.938], [3.295, 4.352, 23.046], [7.054, 4.466, 19.241], [6.236, 8.212, 14.902], [6.164, 8.035, 17.466], [0.195, 6.242, 19.673], [4.029, 7.921, 14.741], [9.767, 3.082, 16.426], [9.08, 3.948, 19.043], [5.309, 6.954, 12.859], [4.747, 4.642, 15.182], [0.178, 6.99, 15.014], [8.305, 7.684, 9.864], [8.214, 2.529, 14.04], [4.843, 0.974, 14.468], [4.915, 9.594, 17.734], [3.71, 6.208, 16.212], [4.184, 9.864, 15.856], [3.379, 5.365, 13.357], [1.276, 4.547, 14.699], [8.7, 7.791, 14.57], [1.494, 2.985, 15.983], [1.265, 4.488, 17.612], [7.148, 8.504, 12.93]]}, "notes_on_the_results": {"known_limit": "Where our DFT code holds a lanthanide's 4f shell in the core, it uses pslibrary's PAW files with an added f projector. That projector was set by agreement with VASP, so a repeat in VASP isn't wholly independent. "}, "run_times": ["melt and quench of 2 cells with the learned potential PET-MAD, 64 runs (162 atoms): 2,073 to 5,385 s each on 4 vCPUs (AMD EPYC, Intel Xeon).", "r²SCAN relaxation in our DFT code, 128 runs (162 atoms): 126 to 837 s each on 16 vCPUs (AMD EPYC, Intel Xeon).", "HSE06 single point in our DFT code, 4 runs (162 atoms): 454 to 574 s each on 16 vCPUs (AMD EPYC)."]}